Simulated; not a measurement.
{"formula": "Sc2ZrF11", "space_group": "Ibam", "property": "orbital make-up of the electronic states", "method": {"name": "r²SCAN, with Löwdin's projections of the states", "program": "our DFT code", "known_error": "In our tests on 61 crystals, our DFT code and VASP agreed within 0.05 eV on a centre and 1 point on a share nine times in ten, but another choice of orbitals often changes a share by 10 to 60% of itself, and typically moves a centre by 0.1 eV, or by 0.3 for an early metal's d and 0.7 for a metal's p."}, "notes": ["Our DFT code projects the states on free atoms' orbitals, made orthogonal by Löwdin's method, and our own script averages over energy, so counts and shares are approximate.", "A shell's centre is the mean energy of the middle 80% of its filled states, over all its element's atoms, and its marks are the means around their 10% and 90% points. Its count includes its share of the bonds, so a formally empty shell has one too.", "What a shell has below the lowest energy that is counted, as in the 2s bands of N, O and F, is left out, so its count can be short.", "Energies are from the valence-band top, and states are counted down to −12 eV. A shell may have gaps between its marks, so its centre is a mean and needn't be a level. Weight in a distant band can pull a mark far out, and the centre too.", "The shares of the highest filled and the lowest empty state are means over any states that are degenerate with them. Those within 0.3 eV can differ, since a flatter band nearby can outweigh that state.", "The rest of the states lies in shells that aren't named, such as most elements' outer s, or in no orbital, as between the atoms. Most metals' empty p shells aren't projected on, so their neighbours' counts and shares take in part of that weight.", "The d shell of Sc is wide enough to take in part of the neighbours' states, so its weight in the filled states can be too high.", "The remaining notes are on the crystal's structure and ground state.", "Where the moments lie on non-metals, the gap in r²SCAN can be far narrower than a hybrid functional's.", "r²SCAN can choose the wrong magnetic order, or give one to a crystal that really has none."], "caution": "The crystal's structure or ground state is in some doubt; see the notes after the results.", "structure": {"cell": {"a": 7.663, "b": 9.614, "c": 10.229}, "sites": [["Sc", "8j", 0.1611, 0.3062, 0], ["Zr", "4a", 0, 0, 0.25], ["F", "4d", 0.5, 0, 0], ["F", "8j", 0.1096, 0.6938, 0], ["F", "16k", 0.101, 0.1694, 0.1437], ["F", "16k", 0.2098, 0.0763, 0.3657]], "relaxed_in": "r²SCAN", "starting_structure": "a calculated one from the Alexandria database"}, "values": {"filled_shells": {"Sc 3d": {"electrons_per_atom": 1.0, "centre_eV": -2.73, "lower_mark_eV": -3.7, "upper_mark_eV": -1.1}, "Zr 4d": {"electrons_per_atom": 1.4, "centre_eV": -3.14, "lower_mark_eV": -3.6, "upper_mark_eV": -2.1}, "F 2p": {"electrons_per_atom": 5.5, "centre_eV": -1.87, "lower_mark_eV": -3.5, "upper_mark_eV": -0.5}}, "shares_within_0.3_eV_of_the_valence_band_top_percent": {"F 2p": 99, "Sc 3d": 1}, "shares_within_0.3_eV_of_the_conduction_band_bottom_percent": {"F 2p": 97, "Sc 3d": 2, "the rest": 2}, "shares_of_the_highest_filled_state_percent": {"F 2p": 100}, "shares_of_the_lowest_empty_state_percent": {"F 2p": 95, "Sc 3d": 3, "the rest": 2}, "other_spins_edge_below_the_valence_band_top_eV": 0.04, "other_spins_edge_above_the_conduction_band_bottom_eV": 4.75, "top_and_bottom_have_opposite_spins": false}, "ground_state": {"method": "r²SCAN", "program": "our DFT code", "energy_above_hull_meV_per_atom": 70, "magnetic_order": "ferromagnetic", "kind_of_order_is_decided_in_this_method": false}, "notes_on_the_results": {"notes": ["The remaining notes are on the crystal's structure and ground state.", "The magnetic order is undecided, since the lowest states are too close to rank with confidence."]}, "run_times": {"this_property": ["Our DFT code, r²SCAN single point with density of states (28 atoms, 4×4×4 k-mesh, 9×9×9 k-mesh for the density of states, spin-polarised): 84 s on 16 vCPUs (AMD EPYC)."]}}